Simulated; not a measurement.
{"material": "amorphous B₅₆Ge₃₈Si₆ oxide", "family": "silicate glasses and oxynitrides", "design": {"base": "B", "second": "Ge", "second_percent": 38, "third": "Si", "third_percent": 6, "fourth": null, "fourth_percent": 0, "nitrogen": 0}, "nominal_atomic_percent": {"B": 20.59, "Ge": 13.97, "O": 63.24, "Si": 2.21}, "method": "One cell of this glass, which learned potentials quenched from the melt and DFT then relaxed. One cell's values scatter about the glass's. Springs kept the hot anions from pairing. So fast a quench leaves more disorder than a real glass has, and the composition may really crystallise or unmix. VASP then calculated the cells in r²SCAN+rVV10 at one k-point, without spin. A cell counts as relaxed if no force is over 0.15 eV/Å. A learned potential proposes how the ions follow a strain or a field, and directions in which it slides are pinned. That can leave one cell's modulus a fifth too high. The moduli are Voigt's averages, an upper bound. Neighbours are counted within 1.32 times the cation's usual distance to its three nearest anions, and their means are over the cations. The mean bond length averages each kind of bond's median. The formation energy is from the elements' crystals and molecules, whose runs had their own cutoff and k-meshes, with no correction. The electrons' responses are plain r²SCAN's. The spectrum is of independent electrons on a finer mesh, with the empty bands raised by HSE06's shift. Tauc's line is fitted where α is 30,000 to 200,000 per cm, and no gap is given where it ends well below the cells' lowest transitions. The index is at 633 nm, from ε∞ in a finite field, with that spectrum's dispersion.", "check_against_measurements": {"summary": "Against measurements on dense films and bulk glasses of oxides and oxynitrides, this method's mean error, and its root-mean-square error in a change, were: density 1% low and 5% (45 cases); Young's modulus 18% low and 21% (29 cases); index 1% high and 3% (34 cases); dielectric constant κ 3% low and 37% (76 cases); Tauc gap 13% low and 23% (31 cases, and 1 with no value). Over amorphous materials of all sorts, they were 1% high and 2% for 50 bond lengths, and 1% high and 13% for 53 coordination numbers. No formation energy or thermal conductivity was compared.", "properties": {"density": {"bar": "met", "least_change_taken_as_resolved": "12%"}, "Young's modulus": {"bar": "missed, with an error in a change of 21% (23% among films), against a bar of 11% and 64% for predicting no change", "least_change_taken_as_resolved": "26%"}, "refractive index": {"bar": "missed, with an error in a change of 4.1% among films, against a bar of 3.5% and 19% for predicting no change", "least_change_taken_as_resolved": "7%"}, "dielectric constant κ": {"bar": "missed, with an error in a change of 37% (45% among films), against a bar of 15% and 90% for predicting no change", "least_change_taken_as_resolved": "57%"}, "Tauc gap": {"bar": "missed, with an error in a change of 23%, against a bar of 9% and 39% for predicting no change", "least_change_taken_as_resolved": "26%"}, "mean bond length": {"bar": "missed, with an error in a change of 2.7% among films, against a bar of 2% and 22% for predicting no change", "least_change_taken_as_resolved": "4%"}, "mean coordination number": {"bar": "missed, with an error in a change of 13% (15% among films), against a bar of 10% and 69% for predicting no change", "least_change_taken_as_resolved": "17%"}}}, "atoms_in_the_cell": {"B": 22, "Ge": 14, "O": 65, "Si": 2}, "density_g_per_cm3": 2.56, "youngs_modulus_gpa": 30.552, "mean_coordination": 3.395, "mean_bond_length_angstrom": 1.547, "formation_energy_ev_per_atom": -2.205, "bulk_modulus_gpa": 20.619, "shear_modulus_gpa": 12.191, "failures": [], "structure_from_the_learned_potential": {"cubic_cell_side_angstrom": 11.503, "positions_angstrom": {"B": [[8.91, 4.236, 9.627], [6.905, 1.048, 6.67], [0.945, 8.322, 4.778], [0.213, 3.224, 9.245], [10.612, 3.89, 4.9], [0.312, 5.283, 10.671], [0.432, 10.846, 7.53], [8.674, 9.254, 8.981], [3.239, 5.926, 2.164], [5.78, 8.029, 0.348], [8.128, 3.029, 7.578], [5.84, 9.753, 10.02], [8.883, 2.587, 11.495], [3.481, 1.205, 8.378], [10.936, 11.459, 5.388], [7.251, 1.601, 4.236], [4.469, 4.993, 5.557], [5.688, 5.76, 1.392], [2.373, 10.273, 2.477], [3.884, 2.995, 6.941], [1.109, 4.955, 1.34], [7.826, 7.823, 7.006]], "Ge": [[8.593, 10.622, 4.278], [4.937, 10.559, 7.504], [6.597, 4.426, 3.678], [10.022, 6.835, 9.557], [9.798, 10.143, 1.499], [10.606, 3.244, 2.218], [8.483, 5.298, 6.034], [1.198, 3.493, 6.598], [2.347, 6.514, 6.562], [4.285, 8.463, 2.771], [1.071, 8.335, 8.566], [7.938, 11.351, 10.699], [0.971, 9.71, 0.089], [1.1, 0.865, 9.898]], "O": [[1.359, 4.989, 11.492], [11.309, 4.755, 1.738], [8.081, 8.915, 7.788], [8.954, 3.845, 10.931], [1.487, 8.79, 10.194], [8.733, 6.808, 6.89], [0.498, 2.204, 2.333], [4.993, 8.746, 1.201], [11.2, 0.618, 4.24], [1.811, 11.482, 2.719], [6.541, 1.306, 5.379], [6.211, 8.627, 10.71], [4.785, 9.598, 6.067], [3.814, 6.193, 5.696], [7.052, 2.759, 3.557], [8.719, 10.584, 9.322], [8.321, 10.525, 0.679], [0.259, 0.15, 6.454], [0.06, 4.546, 9.533], [9.764, 10.765, 5.573], [6.177, 6.744, 0.582], [11.036, 6.373, 10.916], [4.34, 5.508, 1.485], [1.229, 7.205, 5.37], [3.452, 9.911, 3.242], [9.198, 9.552, 3.031], [6.235, 11.024, 10.386], [3.181, 7.115, 2.826], [5.129, 9.515, 8.883], [2.616, 1.565, 9.359], [6.31, 0.114, 7.441], [0.61, 9.321, 4.153], [9.887, 3.597, 3.786], [8.896, 3.263, 8.672], [10.114, 4.676, 5.903], [11.236, 7.23, 8.344], [7.563, 4.035, 6.825], [8.26, 1.558, 10.821], [7.932, 1.725, 7.271], [10.802, 0.022, 1.742], [2.699, 2.648, 6.326], [0.296, 11.294, 8.808], [7.708, 5.506, 4.494], [10.859, 9.152, 0.509], [4.363, 2.176, 7.921], [9.381, 2.453, 1.255], [8.876, 5.556, 9.27], [5.008, 4.72, 4.342], [0.366, 3.379, 5.082], [4.568, 4.117, 6.608], [1.29, 11.415, 11.321], [3.467, 11.443, 7.861], [5.527, 8.149, 3.95], [8.134, 0.709, 3.682], [0.74, 9.536, 7.33], [6.669, 7.745, 6.286], [7.18, 9.939, 4.985], [0.371, 2.772, 7.962], [2.525, 7.591, 7.906], [2.035, 9.418, 1.441], [0.17, 2.306, 10.265], [2.102, 5.163, 2.231], [6.593, 4.971, 2.03], [9.181, 8.325, 9.846], [1.601, 5.085, 7.162]], "Si": [[6.026, 8.867, 5.3], [0.361, 0.658, 2.777]]}}, "structure_relaxed_by_dft": {"cubic_cell_side_angstrom": 11.51, "positions_angstrom": {"B": [[8.93, 4.25, 9.64], [6.91, 1.043, 6.692], [0.926, 8.33, 4.757], [0.198, 3.227, 9.244], [10.615, 3.877, 4.91], [0.303, 5.289, 10.675], [0.438, 10.856, 7.531], [8.677, 9.275, 8.982], [3.264, 5.901, 2.165], [5.797, 8.04, 0.35], [8.154, 3.028, 7.596], [5.836, 9.77, 10.025], [8.888, 2.595, 11.506], [3.48, 1.208, 8.369], [10.927, 11.469, 5.395], [7.257, 1.604, 4.244], [4.489, 5.017, 5.557], [5.726, 5.762, 1.401], [2.363, 10.269, 2.48], [3.899, 3.002, 6.94], [1.121, 4.936, 1.344], [7.828, 7.832, 7.018]], "Ge": [[8.585, 10.623, 4.285], [4.93, 10.558, 7.504], [6.635, 4.44, 3.692], [10.026, 6.85, 9.555], [9.789, 10.153, 1.497], [10.605, 3.236, 2.23], [8.509, 5.311, 6.059], [1.195, 3.491, 6.601], [2.35, 6.526, 6.566], [4.283, 8.452, 2.769], [1.073, 8.343, 8.572], [7.933, 11.376, 10.7], [0.961, 9.726, 0.086], [1.099, 0.869, 9.895]], "O": [[1.351, 4.991, 11.497], [11.328, 4.738, 1.752], [8.066, 8.931, 7.797], [8.971, 3.858, 10.946], [1.488, 8.795, 10.204], [8.751, 6.824, 6.914], [0.494, 2.2, 2.339], [5.003, 8.756, 1.208], [11.177, 0.607, 4.233], [1.8, 11.477, 2.731], [6.565, 1.311, 5.398], [6.218, 8.65, 10.721], [4.777, 9.582, 6.072], [3.824, 6.214, 5.706], [7.055, 2.765, 3.563], [8.723, 10.606, 9.33], [8.311, 10.55, 0.678], [0.253, 0.153, 6.454], [0.043, 4.551, 9.536], [9.751, 10.774, 5.587], [6.192, 6.755, 0.586], [11.042, 6.388, 10.916], [4.384, 5.487, 1.515], [1.244, 7.233, 5.368], [3.443, 9.896, 3.247], [9.19, 9.557, 3.031], [6.234, 11.047, 10.379], [3.181, 7.102, 2.814], [5.108, 9.526, 8.897], [2.61, 1.572, 9.348], [6.311, 0.092, 7.447], [0.57, 9.314, 4.116], [9.88, 3.591, 3.796], [8.94, 3.277, 8.679], [10.136, 4.674, 5.918], [11.239, 7.243, 8.338], [7.59, 4.035, 6.835], [8.262, 1.573, 10.82], [7.926, 1.723, 7.315], [10.811, 0.017, 1.733], [2.699, 2.656, 6.34], [0.29, 11.294, 8.815], [7.745, 5.521, 4.511], [10.847, 9.174, 0.49], [4.374, 2.173, 7.914], [9.379, 2.45, 1.263], [8.872, 5.572, 9.283], [5.045, 4.767, 4.343], [0.358, 3.346, 5.085], [4.579, 4.121, 6.592], [1.3, 11.431, 11.324], [3.46, 11.45, 7.849], [5.524, 8.135, 3.952], [8.133, 0.704, 3.682], [0.758, 9.545, 7.329], [6.676, 7.736, 6.287], [7.17, 9.936, 4.989], [0.367, 2.771, 7.962], [2.53, 7.58, 7.932], [2.027, 9.418, 1.437], [0.152, 2.303, 10.264], [2.13, 5.128, 2.222], [6.65, 4.996, 2.047], [9.194, 8.347, 9.844], [1.58, 5.098, 7.139]], "Si": [[6.022, 8.855, 5.303], [0.353, 0.653, 2.781]]}}, "run_times": ["melt and quench on the learned potential PET-MAD-S 1.6 (with VASP's single points, to correct its pressure), 6 runs (98 to 103 atoms): 5,694 to 9,894 s each on 4 vCPUs (AMD EPYC).", "r²SCAN+rVV10 relaxation in VASP, 6 runs (98 to 103 atoms): 815 to 1,873 s each on 16 vCPUs (AMD EPYC, Intel Xeon).", "r²SCAN response to a field in VASP, 4 runs (98 atoms): 1,166 to 2,004 s each on 16 vCPUs (AMD EPYC, Intel Xeon).", "r²SCAN response to a field in VASP (again, by damped steps, as the Born charges had missed their sum rule), 3 runs (98 atoms): 1,583 to 6,452 s each on 16 vCPUs (AMD EPYC, Intel Xeon).", "r²SCAN+rVV10 force constants in VASP, 4 runs (98 atoms): 1,018 to 1,600 s each on 16 vCPUs (AMD EPYC, Intel Xeon).", "r²SCAN+rVV10 elastic constants in VASP, 5 runs (98 to 103 atoms): 1,672 to 2,827 s each on 16 vCPUs (AMD EPYC, Intel Xeon).", "HSE06 levels in VASP, 4 runs (98 atoms): 107 to 285 s each on 16 vCPUs (AMD EPYC, Intel Xeon).", "r²SCAN optical spectrum in VASP, 4 runs (98 atoms): 627 to 1,222 s each on 16 vCPUs (AMD EPYC, Intel Xeon).", "r²SCAN+rVV10 elastic constants in VASP, with no result: 2,733 s on 16 vCPUs (AMD EPYC)."]}